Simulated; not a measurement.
{"formula": "Ac2GeI2", "space_group": "P-3m1", "property": "relaxed structure and formation energy", "method": {"name": "r²SCAN+rVV10", "program": "our DFT code", "known_error": "On layered crystals in our tests, it missed measured formation enthalpies by 0.08 eV per atom and volumes by 1.9% on average."}, "notes": ["The values with spin–orbit coupling rest on a further run, with no atom moved. All the others leave it out. In our tests on six compounds, our DFT code and VASP differed by 0.01 eV per atom on average in the coupling's effect on the formation energy.", "The hull is built from a list of measured and predicted phases of these elements, in the same method. Most of those were relaxed by a learned potential and then loosely by DFT, which in a few left the potential's cell as it was.", "The formation energy is relative to fcc Ac, diamond Ge and solid I₂.", "Actinium has no stable isotope, so this crystal is radioactive."], "caution": "Some of these results are doubtful; see the notes after them.", "structure": {"cell": {"a": 4.654, "c": 11.023}, "sites": [["Ac", "2d", "1/3", "2/3", 0.1568], ["Ge", "1a", 0, 0, 0], ["I", "2d", "1/3", "2/3", 0.6514]], "relaxed_in": "r²SCAN+rVV10", "before_relaxation": {"source": "a guess, made by putting other elements into another crystal's structure, and relaxing or resizing it with learned potentials", "space_group": "P-3m1", "cell": {"a": 4.692, "c": 12.033}, "sites": [["Ac", "2d", "1/3", "2/3", 0.1434], ["Ge", "1a", 0, 0, 0], ["I", "2d", "1/3", "2/3", 0.6757]]}}, "values": {"formation_energy_eV_per_atom": -1.463, "energy_above_hull_meV_per_atom": 0, "cohesive_energy_eV_per_atom": 4.39, "band_gap_eV": 0.61, "gap_is_direct": false, "least_direct_gap_eV": 0.64, "density_g_per_cm3": 6.27, "volume_Å3_per_atom": 41.35, "magnetic_order": "none", "formation_energy_with_spin_orbit_eV_per_atom": -1.451, "band_gap_with_spin_orbit_eV": 0.55, "least_direct_gap_with_spin_orbit_eV": 0.56, "dimensions_of_bonding": 2, "is_polar": false, "nearest_neighbours_Å": {"Ac–Ge": 3.19, "Ac–I": 3.42}, "neighbours": {"Ac": "3 Ge at 3.19 Å and 3 I at 3.42 Å", "Ge": "6 Ac at 3.19 Å [octahedron, angles 87 to 93°]", "I": "3 Ac at 3.42 Å"}, "lowest_mixture_of_other_formulas": [{"formula": "Ac6Ge3I5", "space_group": "C2/m", "share_of_atoms": 0.81, "formation_energy_eV_per_atom": -1.406, "structure_is_by_analogy": true}, {"formula": "AcI3", "space_group": "P6_3/m", "share_of_atoms": 0.147, "formation_energy_eV_per_atom": -1.845, "structure_is_by_analogy": true}, {"formula": "Ac3Ge5", "space_group": "Fdd2", "share_of_atoms": 0.042, "formation_energy_eV_per_atom": -0.799, "structure_is_by_analogy": true}], "energy_above_that_mixture_meV_per_atom": -18}, "notes_on_the_results": {"notes": ["DFT reaches this structure both by itself and after a learned potential has taken the relaxation's first steps. No distortion of lower symmetry was looked for, except any that an order of spins or orbitals brings, so the crystal may be unstable against one.", "With a gap as narrow as this crystal's, r²SCAN+rVV10 can put the wrong valley lowest, as it does in Ge.", "Through its 3 I, Ac shares corners with 6 Ac (Ac–I–Ac 86°). That count leaves out Ge.", "The strongest bonds, judged by their lengths, form layers, and the shortest contact between those is I–I at 4.28 Å.", "Another structure of this formula, one built by analogy with a form of La₂GeI₂, in space group R-3m, lies 1 meV per atom below the crystal, which counts as a tie, and has nearly the same volume.", "No moments survive from a start with parallel spins.", "The band gap is indirect, from L to M. At their nearest, the two edges' k-points lie 0.29 Å⁻¹ apart. The least direct gap lies at M.", "At its size, the gap in r²SCAN+rVV10 is typically 20 to 40% too narrow, by our tests, and can be under half the real one."]}, "run_times": {"relaxation_and_ground_state": ["The learned potential PET-MAD, first guess at the structure, which DFT may not use (5 atoms): 13 s on 4 vCPUs (AMD EPYC).", "Our DFT code, r²SCAN+rVV10 single point, 5 runs (5 atoms): from 28 s (81 k-points) to 58 s (256 k-points) on 4 vCPUs (Intel Xeon), summing to 4.1 min.", "Our DFT code, r²SCAN+rVV10 relaxation, 3 runs (5 atoms): from 97 s (75 k-points, 4 steps) to 4.2 min (72 k-points, 11 steps) on 4 vCPUs (Intel Xeon), summing to 7.6 min.", "Our DFT code, r²SCAN+rVV10 relaxation (5 atoms, 243 k-points, 5 steps): 37 s on 16 vCPUs (Intel Xeon).", "Our DFT code, r²SCAN+rVV10 single point with band energies, 2 runs (5 atoms, 144 k-points): 26 s (bands at 10 k-points) and 50 s (bands at 71 k-points) on 4 vCPUs (Intel Xeon).", "Our DFT code, r²SCAN+rVV10+SOC single point with band energies (5 atoms, 81 k-points, bands at 8 k-points): 2.6 min on 4 vCPUs (Intel Xeon).", "Together these used 73 vCPU-minutes."]}}